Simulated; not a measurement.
{"property": "capture of carriers at a defect's level", "host": "4H-SiC", "formula": "SiC", "space_group": "P6_3mc", "defect": "B on a site of Si next to O on a site of C", "symbol": "B_Si–O_C", "level": "(+1/0)", "lies_on": "the hexagonal site of C and the quasi-cubic site of Si", "series": ["Capture at the levels of B_Si–O_C in 4H-SiC", "Capture at the (+1/0) level of B_Si in 4H-SiC, alone and with a neighbouring defect", "Capture at the (+1/0) level of O_C in 4H-SiC, alone and with a neighbouring defect"], "method": "Every value is calculated by DFT, and not measured, in our plane-wave PAW DFT code. Each is under its method's name: the screened hybrid HSE06; DD-r²SCAN, which is r²SCAN with a share of 1/ε∞ = 0.151 of unscreened exact exchange; the middle-range hybrid HISS; or plain r²SCAN, whose gap is too narrow. The cell has 160 sites, on r²SCAN's lattice, with a shifted 2×2×2 k-mesh and smooth cutoffs centred on 510 eV (HSE06 and HISS) and 540 eV (DD-r²SCAN and r²SCAN). Each charge's start came from a search of many sites, shapes and spins in r²SCAN and HSE06, on an earlier build. HSE06 relaxed those starts. To find two states that a downhill path joins, one charge's structure is then given the other charge and relaxed. Each method relaxed both states at those spins, and followed each along the line through the minima, with closed shells kept unpolarised. Lower electronic states were searched for at both minima's structures, and not at the other points. The points take a looser SCF tolerance than the default, which moved a test's energy by under 0.2 meV. Where the carrier leaves its orbital on the defect, the difference of the two curves is extended as a straight line. Levels have Kumagai and Oba's correction (Phys. Rev. B 89, 195205), and count from that method's own band edges. The ions beyond the cell are added, as a second vibration that a point charge displaces, to the relaxation energies, Huang–Rhys factors, light, barriers and cross-sections. Cross-sections follow Alkauskas, Yan and Van de Walle (Phys. Rev. B 90, 075202), on each method's anharmonic curves. All take HSE06's electron–phonon coupling with the bands within 26 meV of the edge, uncorrected for the cell's charge, and a point charge's Sommerfeld factor at HSE06's harmonic mean mass. That analysis is by our own code. There is no spin–orbit coupling, dispersion term, vibrational entropy or narrowing of the gap by vibrations.", "lab_check": {"result": "This kind missed most of the marks that were set before it was compared with measurements. Only its levels passed. The figures are HSE06's, mostly for Si, Ge and GaN, and no gate oxide or silicon nitride was checked.", "levels": "Passed in HSE06 and DD-r²SCAN, and missed in the other two. 55 of 57 were found, and missed by 0.13 eV on average (10% of the gap), and by up to 0.67. DD-r²SCAN's missed by 0.13, HISS's by 0.18 and r²SCAN's by 0.28. Differences within a host missed by 0.14 eV, which is 90% of their mean size, though those over 0.2 eV had the right sign in 93% of pairs. The only three in oxides (Ga₂O₃ and ZnO) were all about 0.4 eV too shallow (34 to 71% of their depth). HSE06's gaps of GaN and AlN are 8% too narrow, and the other hybrids' 5 to 16% too wide. Oxides' gaps may be further off.", "relaxation_energies": "Missed. 20 were too large by 0.17 eV on average (53% of the measured mean), as an offset and not a factor, and the other hybrids' were larger still. In GaN about 0.07 eV of that comes from how the measured ones are defined. Changes within a host were good to 28%, and those over 0.1 eV had the right sign in 96% of pairs. Ten phonon energies were 37% too low, largely as they leave out the ions beyond the cell.", "light": "Missed. All 16 energies were too low, by 0.45 eV on average (17%; DD-r²SCAN's missed by 12% and HISS's by 11%) and by up to 1.3 in ZnO, though changes over 0.2 eV within a host all had the right sign. Ten widths in GaN were within 11% on average, but their order was unreliable.", "cross_sections": "Missed badly. 30 of 44 got a value. The 16 that release under three times their relaxation energy were off by a median factor of 10, and by up to 10⁵. The other 14 were off by a median factor of about 6,000, and by up to 10¹⁰ or more, nearly all too low, as were all 7 at attractive centres.", "barriers": "Missed. The cross-sections' own had a value for only 11, which missed by 0.02 eV on average, or as much as their size. Of the 16 classical barriers on the curves, 8 were under 0.1 eV, and the rest were 0.12 to 2.3 eV. So a high barrier or a small cross-section here doesn't show that the real capture is slow."}, "known_error": "A random sample, of 69 levels of 25 defects, was repeated in HSE06 in a cell about twice as large, at one k-point. In gaps over 2 eV the levels moved by 0.3% of the gap on average, the relaxation energies by 1.5% of their mean and the barriers by 5% of theirs. In narrower gaps those were 1.3%, 7% and 27%, the last mostly in a few cases. Cross-sections typically moved under twofold, but at worst by over 10⁵ (in Ge). By the later, fuller set of those repeats, about one in nine distances between the minima, and one in seven Huang–Rhys factors, moved by 10% or more. Searching 26 crossings in all coordinates changed their barriers by about 20% of their mean, and lowered 5 by over 0.1 eV. In a small cell, VASP's HSE06 repeated 172 sums of the two relaxation energies to 0.3% of their mean in the wider gaps, and to 0.5% in the narrower. In one more it ended in another electronic state, and was 55% higher. A barrier that rests on an extended curve is rough. Searching 61 defects again, with three times the random moves, found a lower state at 7 of their 183 stable charges (4%).", "definitions": "Q is the mass-weighted distance along the straight line from the higher charge's minimum (x = 0) to the lower's (x = 1). A charge's relaxation energy is its energy at the other's structure above its own minimum. Its phonon energy is from the cell's curvature along Q about that minimum, and its Huang–Rhys factor counts the phonons in its relaxation. A barrier on the curves is the least classical energy at which the two states meet, with the carrier at its band's edge. Tunnelling or a crossing off the line can make a real activation energy far lower, and a repulsive centre's field adds to it. Marcus's is (released − λ)²/4λ, for the mean relaxation energy λ, where the two are within twofold. A capture is inverted if it releases more than the final charge's relaxation energy. Light's energies are vertical ones, between the level and that band's edge. They're given where they lie in the gap and both charges keep the carrier on the defect, and don't show that it glows. A width is at half height, for a Gaussian. It takes one vibration along the line for all those in the cell, and so is narrower than they would give wherever soft and stiff ones both take part. A cross-section is for direct capture by many phonons alone, into one final structure, and is the coefficient over √(3kT/m), with the density-of-states mass. It leaves out capture through excited or hydrogen-like states, other vibrations, Auger capture and light, so a real one can be far larger. The carrier is taken to be in its band, though many oxides trap holes by themselves. A host's atom between the sites, with an empty site beside it, has sometimes just swung aside by about 1 Å, with its bonds whole. A small v is a vacancy.", "band_gap_eV": {"HSE06": 3.14, "DD-r²SCAN": 3.5, "HISS": 3.68, "r²SCAN": 2.61}, "level_above_valence_band_eV": {"HSE06": 2.86, "DD-r²SCAN": 3.0, "HISS": 3.3, "r²SCAN": 2.39}, "distance_between_the_minima_u½Å": {"HSE06": 0.49, "DD-r²SCAN": 0.61, "HISS": 0.61, "r²SCAN": 0.5}, "longest_move_of_an_atom_Å": {"HSE06": 0.07, "DD-r²SCAN": 0.1, "HISS": 0.1, "r²SCAN": 0.08}, "part_of_each_relaxation_energy_from_ions_beyond_the_cell_eV": 0.09, "states": [{"charge": 1, "net_spin_μB": 0, "structure_in_HSE06": "One B lies 0.48 Å from a 4-fold site of Si, with 3 C at 1.63 Å. One O lies 0.33 Å from a 4-fold site of C, with 3 Si at 1.84 to 1.85 Å. Those two atoms are 2.69 Å apart.", "relaxation_energy_eV": {"HSE06": 0.27, "DD-r²SCAN": 0.38, "HISS": 0.39, "r²SCAN": 0.28}, "phonon_energy_meV": {"HSE06": 79, "DD-r²SCAN": 81, "HISS": 83, "r²SCAN": 79}, "Huang_Rhys_factor": {"HSE06": 3.0, "DD-r²SCAN": 4.4, "HISS": 4.4, "r²SCAN": 3.1}}, {"charge": 0, "net_spin_μB": 1, "structure_in_HSE06": "One B lies 0.55 Å from a 4-fold site of Si, with 3 C at 1.65 to 1.66 Å. One O lies 0.36 Å from a 4-fold site of C, with 3 Si at 1.82 to 1.84 Å. Those two atoms are 2.80 Å apart.", "relaxation_energy_eV": {"HSE06": 0.2, "DD-r²SCAN": 0.26, "HISS": 0.26, "r²SCAN": 0.2}, "phonon_energy_meV": {"HSE06": 64, "DD-r²SCAN": 65, "HISS": 66, "r²SCAN": 62}, "Huang_Rhys_factor": {"HSE06": 2.5, "DD-r²SCAN": 3.3, "HISS": 3.4, "r²SCAN": 2.5}}], "electron_capture": {"reaction": "B_Si–O_C(+1) + e⁻ → B_Si–O_C(0)", "centre": "attractive", "energy_released_eV": {"HSE06": 0.28, "DD-r²SCAN": 0.5, "HISS": 0.38, "r²SCAN": 0.21}, "barrier_rests_on_an_extended_curve_in": "HSE06, HISS and r²SCAN", "barrier_on_the_curves_eV": {"HSE06": 0.01, "HISS": 0.02, "r²SCAN": 0.0}, "Marcus's_barrier_eV": {"HSE06": 0.0, "DD-r²SCAN": 0.03, "HISS": 0.0, "r²SCAN": 0.0}, "emitted_light_eV": {"HSE06": 0.07, "DD-r²SCAN": 0.24, "HISS": 0.11}, "absorbed_light_that_frees_the_carrier_eV": {"HSE06": 0.55, "DD-r²SCAN": 0.89, "HISS": 0.77, "r²SCAN": 0.49}, "doubts_on_the_cross_section": "An attractive centre often captures much faster through its hydrogen-like states.", "direct_multiphonon_cross_section_at_300_K_cm²": {"HSE06": 4.1e-15, "DD-r²SCAN": 2.2e-15, "HISS": 5.1e-15, "r²SCAN": 4.6e-15}, "its_range_among_the_hybrids_in_decades": 0.4, "in_HSE06": {"coupling_eV_per_u½Å": 0.027, "coupling_taken_at": "B_Si–O_C(0)", "Sommerfeld_factor_at_300_K": 9.5, "coefficient_at_300_K_cm³_per_s": 8.1e-08, "cross_section_cm²": {"150 K": 8.2e-15, "450 K": 2.8e-15}, "its_activation_energy_near_300_K_eV": -0.03}}, "hole_capture": {"reaction": "B_Si–O_C(0) + h⁺ → B_Si–O_C(+1)", "centre": "neutral", "energy_released_eV": {"HSE06": 2.86, "DD-r²SCAN": 3.0, "HISS": 3.3, "r²SCAN": 2.39}, "barrier_rests_on_an_extended_curve_in": "HSE06 and r²SCAN", "barrier_on_the_curves_eV": {"HSE06": "over 2.5", "DD-r²SCAN": "over 2.5", "HISS": "over 2.5"}, "Marcus's_barrier_eV": {"HSE06": "over 2.5", "DD-r²SCAN": "over 2.5", "HISS": "over 2.5", "r²SCAN": "over 2.5"}, "emitted_light_eV": {"HSE06": 2.59, "DD-r²SCAN": 2.62, "HISS": 2.91, "r²SCAN": 2.12}, "its_width_at_0_K_eV": {"HSE06": 0.4, "DD-r²SCAN": 0.48, "HISS": 0.48, "r²SCAN": 0.41}, "absorbed_light_that_frees_the_carrier_eV": {"HSE06": 3.07, "DD-r²SCAN": 3.26, "HISS": 3.57, "r²SCAN": 2.59}, "doubts_on_the_cross_section": "In HSE06 the capture releases over three times its relaxation energy, where one vibration gives far too little, and other routes usually take over.", "direct_multiphonon_cross_section_at_300_K_cm²": {"HSE06": "under 1e-24", "DD-r²SCAN": "under 1e-24", "HISS": "under 1e-24", "r²SCAN": "under 1e-24"}, "in_HSE06": {"coupling_eV_per_u½Å": 0.005, "coupling_taken_at": "B_Si–O_C(+1)", "Sommerfeld_factor_at_300_K": 1.0}}, "agreement_between_methods": {"the_level_lies": {"in the gap's upper half": "HSE06, DD-r²SCAN, HISS and r²SCAN"}, "the_lower_barrier_on_the_curves_is": {"the electron's": "HSE06, DD-r²SCAN, HISS and r²SCAN"}, "the_electron's_capture_is": {"inverted": "HSE06, DD-r²SCAN, HISS and r²SCAN"}, "the_hole's_capture_is": {"inverted": "HSE06, DD-r²SCAN, HISS and r²SCAN"}, "range_of_λ_among_the_hybrids_as_percent_of_its_mean": 31}, "atoms_in_HSE06": {"orbital_that_takes_the_carrier": "By Löwdin's projections at x = 0.5 and one k-point, which can make like atoms differ, it has 30% on B1 (mostly p), and 11% on the half of the atoms that is furthest from the defect.", "bonds_and_near_distances_that_change_most_Å_from_+1_to_0": ["Si6–C3 1.913 → 1.879", "Si4–C1 1.912 → 1.882", "Si5–C2 1.912 → 1.882", "Si6–C4 1.894 → 1.920", "C1–B1 1.631 → 1.656", "C2–B1 1.632 → 1.657"], "columns": "atom | place at x = 0, in Å from the defect's middle | move to x = 1, in Å | moments at x = 0 and 1, in μB | Bader charges likewise", "nearest_atoms": ["B1 | -1.10 -0.63 0.45 | -0.06 -0.03 0.03 | 0.00 0.22 | 1.89 1.67", "O1 | 1.10 0.63 -0.45 | 0.03 0.01 -0.02 | 0.00 0.02 | -1.70 -1.72", "C1 | -2.15 0.38 -0.26 | -0.02 0.01 -0.01 | 0.00 0.03 | -2.73 -2.78", "C2 | -0.74 -2.06 -0.26 | 0.00 -0.03 -0.01 | 0.00 0.03 | -2.73 -2.78", "C3 | -0.75 -0.43 2.04 | 0.00 0.00 0.03 | 0.00 0.03 | -2.74 -2.81", "Si1 | 0.87 0.50 -2.28 | 0.00 0.00 0.01 | 0.00 0.01 | 2.92 2.93", "Si2 | 2.44 -0.40 0.27 | 0.00 0.00 0.00 | 0.00 0.02 | 2.93 2.92", "Si3 | 0.88 2.32 0.27 | 0.00 0.00 0.00 | 0.00 0.02 | 2.93 2.92", "Si4 | -3.79 -0.43 0.30 | 0.03 0.00 0.01 | 0.00 0.05 | 2.85 2.84", "Si5 | -2.26 -3.07 0.30 | 0.01 0.02 0.01 | 0.00 0.05 | 2.85 2.84", "Si6 | -2.27 -1.31 2.80 | 0.01 0.01 -0.03 | 0.00 0.05 | 2.84 2.83", "C4 | -2.25 -1.30 4.70 | -0.01 0.00 0.00 | 0.00 0.02 | -2.85 -2.85"]}, "curves_in_HSE06": {"columns": "x | Q in u½Å | the cell's energy in eV above its own minimum, of B_Si–O_C(+1) | of B_Si–O_C(0). Brackets mark a point that the curve leaves out, as one charge's electrons are changing their state there or before it, and a dash one that wasn't obtained.", "points": ["-3.87 | -1.91 | 2.590 | –", "-2.82 | -1.39 | 1.393 | –", "-1.83 | -0.90 | 0.596 | (0.896)", "-0.88 | -0.43 | 0.139 | (0.401)", "0.00 | 0.00 | 0.000 | 0.114", "0.25 | 0.12 | 0.011 | 0.065", "0.50 | 0.25 | 0.045 | 0.029", "0.75 | 0.37 | 0.102 | 0.007", "1.00 | 0.49 | 0.182 | 0.000", "2.09 | 1.03 | 0.798 | 0.151", "3.16 | 1.56 | 1.809 | 0.619", "4.19 | 2.07 | 3.166 | 1.412", "5.26 | 2.59 | (4.927) | 2.608"]}, "host_crystal": {"primitive_cell_Å": ["3.0779 0.0000 0.0000", "-1.5390 2.6655 0.0000", "0.0000 0.0000 10.0772"], "supercell_matrix": [[0, 4, 0], [2, -1, -1], [-5, -2, 0]], "nearest_image_Å": 12.3, "means_over_directions_in_r²SCAN": {"optical_permittivity": 6.64, "static_permittivity": 10.0, "mean_longitudinal_optical_phonon_meV": 121}, "masses_of_one_band_and_valley_in_HSE06": {"electron": {"density_of_states": 0.35, "harmonic_mean": 0.34}, "hole": {"density_of_states": 1.6, "harmonic_mean": 0.68}}}, "run_times": ["HSE06 relaxation and search for lower electronic states in our DFT code, 3 runs (160 atoms): 24 to 40 s each on one H100.", "HSE06 in our DFT code: both charges' relaxations, the points of both curves, and the searches for lower electronic states (160 atoms): 196 s on one H100.", "HSE06 relaxation of the perfect supercell, and band edges in the primitive cell, in our DFT code (160 atoms): 17 s on one H200.", "HSE06 electron–phonon couplings with the band edges in our DFT code (160 atoms): 146 s on one H100.", "DD-r²SCAN in our DFT code: both charges' relaxations, the points of both curves, and the searches for lower electronic states (160 atoms): 279 s on one H100.", "DD-r²SCAN relaxation of the perfect supercell, and band edges in the primitive cell, in our DFT code (160 atoms): 22 s on one H200.", "HISS in our DFT code: both charges' relaxations, the points of both curves, and the searches for lower electronic states (160 atoms): 249 s on one H100.", "HISS relaxation of the perfect supercell, and band edges in the primitive cell, in our DFT code (160 atoms): 24 s on one H200.", "r²SCAN in our DFT code: both charges' relaxations, the points of both curves, and the searches for lower electronic states (160 atoms): 1,160 s on 32 vCPUs (AMD EPYC 9755).", "r²SCAN relaxation of the perfect supercell, and band edges in the primitive cell, in our DFT code (160 atoms): 27 s on 32 vCPUs (AMD EPYC)."]}